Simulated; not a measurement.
{"film": "amorphous In–Ga–Zn oxide (In:Ga:Zn = 2:1:3)", "defect": "an oxygen vacancy", "method": "Plane-wave PAW DFT in VASP 6.6.1, with the potentials In_d, Ga_d_GW, Zn, O and H, at 450 eV, in a periodic amorphous cell of about 72 metal atoms, made self-consistent at the one k-point (¼, ¼, ¼). Each run begins with a rough one in PBEsol, which in a charged cell gives a BRMIX warning, as it starts from neutral atoms. Every run is a single point at a structure that r²SCAN relaxed in our DFT code, in a cell that a learned potential had quenched. A defect's structure is a minimum from a search about one site. It needn't be the lowest there, nor its charge the stable one. The cell has one defect for about 100 O, and a uniform background cancels any charge. Its O are matched to the perfect film's by the least movement, which also names any vacant site, and a distance from the defect is from the nearest of that site and its H. r²SCAN and LAK are meta-GGAs, and HSE06 is a screened hybrid. A quadrupole coupling, as NMR sees it, is C_Q = eQV_zz/h, where V_zz is the largest principal value in size of the electric field gradient at the nucleus, with the atoms at rest and no spin. η is that tensor's asymmetry, from 0 to 1, and near 1 the sign of C_Q means little. Q is 2.85783 for ²H, −25.58 for ¹⁷O, 772 for ¹¹⁵In, 107 for ⁷¹Ga and 122 for ⁶⁷Zn, in mb (Pyykkö, Mol. Phys. 116, 1328, 2018), the last good to 8%. The cores are frozen, so their polarisation is left out. The atoms described are any H, any hydroxyl's O, the nearest metal to any H on metal and, where electrons are trapped, the nearby metal or pair of metals whose spheres gain most s electrons in r²SCAN. Beside an H, those must also match the metals that hold the electrons in our DFT code. If that leaves no O or no metal, the most changed one is added, which is that within 4 Å whose 1s level the defect moves most, up or down. In, Ga and Zn count as bonded to O within 2.65, 2.35 and 2.5 Å, and to H within 2.45, 2.2 and 2.25, and H to O within 1.3.", "film's_making": "The film is modelled by 7 cubic, periodic and stoichiometric cells of 162 atoms, with no surface and no hydrogen of their own. A learned potential cooled each from a melt, at 10 K/ps from 1,900 to 700 K, at no pressure. 3 more of this film's cells were dropped for beginning to crystallise. r²SCAN relaxed the cells to zero pressure, though a cube keeps a shear stress of about 1 GPa, and aged them: it put a vacancy (neutral, and +2) or a proton at each O, or a hydride beside each metal atom, relaxed, undid that and relaxed again, and kept any form that was over 0.04 eV lower with no O–O or metal–metal bond. A wider search can still find lower ones. A sputtered or ALD film isn't made so, and its structure may differ.", "known_errors": "Against PySCF's r²SCAN with all electrons in 11 small molecules, the gradients at In, Ga and Zn were on average 10 to 12% too small with the usual potentials, and 2 to 4% with semicore ones, which free the next s and p shells. With either they were about 4% too small at O, and 3% too large at H. In four cells of amorphous InGaZnO₄, semicore potentials raised In's by 10%, Ga's by 9% and Zn's by 4%. No value here is corrected for that. In five defects' cells with the usual potentials, a cutoff of 600 eV or four k-points moved an element's in r²SCAN by under 1% on average. No larger cell was tried, and no second code has repeated a film.", "lab_check": "Against seven measured couplings of Zn, Ga and O in crystalline oxides and hydroxides, r²SCAN's median miss was 20%, which misses our bar of 15%, LAK's 20% and HSE06's 18%. r²SCAN's were 20 to 26% too small at three Ga, 43% at the one Zn, and up to 17% too large at three O. With semicore potentials, which we tried afterwards, its median miss was 18%. We found none at In or H, or in a film.", "series": "Quadrupole couplings: oxygen vacancies in amorphous In–Ga–Zn oxide (In:Ga:Zn = 2:1:3)", "cell": {"name": "cell 5, site 88", "atoms_with_no_defect": "In24 Ga12 Zn36 O90", "side_Å": 12.71, "film's_density_g/cm³": 6.06}, "charge": "+2", "metals_about_the_vacant_site_in_the_perfect_film": "Ga2Zn", "atoms_within_4_Å_of_the_defect_or_described_below,_by_their_numbers_in_this_cell,_xyz_in_Å": "the vacant site: 0.00 0.00 0.00; Ga 33: -1.05 0.82 -0.38; O 157: -1.25 -0.20 1.19; O 129: -0.32 -0.06 -1.82; O 79: 0.12 2.14 0.22; Zn 67: 0.41 0.80 2.00; Ga 27: 0.02 -1.89 -1.60; Zn 69: 1.98 1.87 -0.26; O 140: -0.32 -2.78 0.00; Zn 36: -1.98 -1.91 0.65; O 102: 2.40 0.92 1.42; O 154: 1.89 -1.88 -1.59; O 84: -2.61 1.55 -0.93; Zn 52: 0.88 -2.88 1.60; O 146: 2.41 1.44 -2.14; Ga 29: 2.35 -0.42 -2.64; O 118: 0.52 -0.47 3.54; Zn 56: 3.17 -0.78 1.62; Zn 62: -1.22 -1.29 3.37; O 107: -0.46 2.08 3.18; O 108: -3.27 -1.84 -0.86", "about_this_form": ["The film doesn't go back once this defect is undone, so its changes include a lasting rearrangement."], "nuclei": [{"nucleus": "¹⁷O of atom 102", "is": "the most changed O within 4 Å", "neighbours_(and_how_many_O_each_metal_has)": "Zn at 1.87 Å (3 O), Zn at 1.98 Å (4 O), Zn at 2.04 Å (4 O), Zn at 2.07 Å (5 O)", "from_the_defect_Å": 2.93, "in_the_perfect_film": "Zn at 1.81 Å (3 O), Zn at 1.85 Å (4 O), Zn at 1.94 Å (4 O)", "moved_from_there_Å": 0.38, "in_the_perfect_film_in_r²SCAN": {"C_Q_MHz": 4.85, "η": 0.33}, "C_Q_MHz": {"r²SCAN": 1.22, "LAK": 1.11, "HSE06": 1.29}, "η": {"r²SCAN": 0.48, "LAK": 0.35, "HSE06": 0.58}}, {"nucleus": "⁶⁷Zn of atom 62", "is": "the most changed metal within 4 Å", "neighbours": "O at 1.90, 1.93, 1.98 and 2.43 Å; nearest metal Zn at 2.82 Å", "from_the_defect_Å": 3.81, "in_the_perfect_film": "O at 1.88, 1.99, 2.00 and 2.03 Å; nearest metal Zn at 2.76 Å", "moved_from_there_Å": 0.36, "in_the_perfect_film_in_r²SCAN": {"C_Q_MHz": 31.6, "η": 0.63}, "C_Q_MHz": {"r²SCAN": 33.5, "LAK": 34.1, "HSE06": 34.4}, "η": {"r²SCAN": 0.69, "LAK": 0.69, "HSE06": 0.74}}], "other_atoms_within_4_Å": {"columns": "the atom (and its neighbours), its distance from the defect in Å, C_Q in MHz in the perfect film in r²SCAN, the same here in r²SCAN, LAK and HSE06, and η here in r²SCAN", "rows": ["Ga 33 (4 O) 1.38 13.0 10.0 9.9 10.3 0.26", "O 157 (GaZn3, was Zn4) 1.74 1.63 4.84 4.51 5.04 0.67", "O 129 (InGa2) 1.85 3.79 5.03 4.75 5.24 0.03", "O 79 (GaZn3) 2.15 1.76 3.02 2.81 3.15 0.71", "Zn 67 (5 O, was 4 O) 2.19 18.6 10.9 11.1 10.9 0.18", "Ga 27 (4 O, was 5 O) 2.48 9.9 18.5 18.5 19.1 0.53", "Zn 69 (4 O) 2.73 -31.7 -15.4 -15.6 -16.1 0.70", "O 140 (InGaZn2) 2.80 -1.95 -3.29 -3.15 -3.39 0.31", "Zn 36 (4 O) 2.83 12.3 -19.8 -20.1 -21.0 0.82", "O 154 (InGa2) 3.11 5.04 4.64 4.24 4.93 0.34", "O 84 (Ga2Zn) 3.17 4.28 -3.18 -2.98 -3.38 0.88", "Zn 52 (4 O, was 5 O) 3.41 17.6 28.2 28.9 28.6 0.23", "O 146 (InGaZn2) 3.53 3.39 4.46 4.20 4.60 0.47", "Ga 29 (4 O) 3.56 17.3 20.7 20.6 21.2 0.41", "O 118 (Zn4) 3.61 -2.76 -2.73 -2.67 -2.79 0.86", "Zn 56 (3 O) 3.65 51.1 53.7 54.6 54.6 0.37", "O 107 (InGaZn2, was InGaZn) 3.83 5.14 3.13 2.96 3.29 0.95", "O 108 (In2GaZn) 3.85 -2.27 -2.68 -2.58 -2.76 0.81"]}, "run_times": ["r²SCAN ground state, with core levels and field gradients, in VASP, 2 runs (161 to 162 atoms): 600 to 816 s each on 16 vCPUs (AMD EPYC).", "LAK ground state, with core levels and field gradients, in VASP (161 atoms): 598 s on 16 vCPUs (Intel Xeon).", "HSE06 ground state, with core levels and field gradients, in VASP (161 atoms): 3,370 s on 16 vCPUs (AMD EPYC)."]}